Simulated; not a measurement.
{"material": "amorphous Mg₀.₆Ti₀.₄O₁.₄ on GaAs", "family": "amorphous insulators on silicon, germanium and other cubic channels", "design": {"channel": "GaAs", "host": "Mg", "guest": "Ti", "share": 0.4, "nitrogen": 0}, "what": "one periodic stack of amorphous Mg₀.₆Ti₀.₄O₁.₄ and GaAs(001), with two interfaces", "formula": "Ga48Mg36Ti24As40O96", "method": "A stack is periodic, with two abrupt interfaces on GaAs(001), and has no native oxide, interlayer, hydrogen or fixed charge. Both of the channel's faces end in Ga. The insulator has just enough extra anions to take the electrons of the faces' cut bonds. The insulator was melted and quenched between the faces by the learned potential PET-MAD, with every mass set to 25 u, under restraints that keep the channel whole, its back bonds free of anions, the anions apart and the film unpolarised. Then r²SCAN relaxed it for up to about eight steps at one k-point, with the channel's inner planes held, and lined up the two sides by the potentials at their atoms. The insulator's edges are medians over 6 cells of the glass alone, which PET-MAD quenched and r²SCAN relaxed. They are from PBE0 with 1/ε∞ of exact exchange, in one snapshot of PET-MAD's zero-point and 300 K vibrations. The channel's edges are HSE06's at r²SCAN's lattice, with the valence edge raised as spin–orbit coupling raises r²SCAN's. The code is our DFT code, but for the channel's lattice and spin–orbit shift and the glass's ε∞, which are VASP's.", "check_against_measurements": {"summary": "This method failed its check, against internal photoemission from one group on 12 channels and photoemission from seven groups on silicon. Between channels, a change in the insulator's conduction edge over the channel's valence edge was 0.68 eV off (root mean square), where 0.5 was allowed and predicting no change gives 0.70. A change of insulator was 0.69 eV off for electrons, against 0.64, and 0.87 for holes, against 0.92. Without silica, both were about twice as far off as predicting no change. Against internal photoemission, the conduction edges of insulators other than silica lay 0.5 eV too low on silicon, on average, and 0.5 eV too high on germanium. Barriers for holes were 0.7 eV too high on average, and Al₂O₃'s and HfO₂'s on silicon 0.9 to 2.3 eV too high. Nine of the alloy channels weren't compared, SiGe among them. The channel's gap, which the barrier for electrons subtracts, is unchecked, as are the density, the permittivity and the bonds.", "properties": {}}, "caveats": ["The potential feels no long-range field, and it sets where the ions near the interface end up, and so the interface's dipole. Melting eight pairs again in r²SCAN moved their mean barriers by up to 0.7 eV, and the standard errors leave that out.", "A stack has a gap if r²SCAN gives it over 0.3 eV at its one k-point. The others are averaged in, and the mean is unsound if they are the majority.", "By our own rule, a cell is partly crystallised if its cations' strongest Bragg peak is over half a perfect crystal's. Glassy ones have 0.15 to 0.4 of it, and some lie between.", "The hybrid's gaps of these glasses can miss those of real films by about 2 eV either way. Silica's is 9.9 eV against a measured 8.9 (Afanas'ev and Stesmans, 2000)."], "this_stack": {"electron_barrier_ev": 1.805, "hole_barrier_ev": 2.811, "r2scan_gap_at_one_k_point_ev": 1.741}, "mean_of_all_stacks": {"electron_barrier_ev": 1.76, "hole_barrier_ev": 2.858, "percent_with_a_gap": 100.0}, "partly_crystallised": false, "strongest_bragg_peak_of_the_cations": 0.17, "mean_atom_of_the_channel_faces": {"bonds_to_insulator_anions": 2.0, "bonds_to_insulator_cations": 0.312, "bonds_along_the_face": 0.0, "share_with_under_four_bonds": 0.0}, "largest_force_left_ev_angstrom": 0.309, "quench_ps": 15.0, "structure_from_learned_potential": {"lattice_angstrom": [[11.336, 0.0, 0.0], [0.0, 11.336, 0.0], [0.0, 0.0, 31.616]], "sites_fractional": [["Ga", 0.9886, 0.0097, 0.4521], ["Ga", 0.278, 0.2927, 0.4539], ["Ga", 0.0238, 0.5181, 0.4435], ["Ga", 0.2223, 0.743, 0.4433], ["Ga", 0.5289, 0.0081, 0.4492], ["Ga", 0.7111, 0.2246, 0.456], ["Ga", 0.4862, 0.5057, 0.4467], ["Ga", 0.7894, 0.7809, 0.4495], ["As", 0.1358, 0.3766, 0.4024], ["As", 0.375, 0.1271, 0.4102], ["As", 0.1218, 0.8936, 0.4036], ["As", 0.3731, 0.6367, 0.4021], ["As", 0.6256, 0.3786, 0.4079], ["As", 0.8657, 0.1337, 0.4065], ["As", 0.64, 0.8784, 0.403], ["As", 0.8765, 0.6276, 0.4043], ["Ga", 0.0001, 0.2514, 0.3602], ["Ga", 0.2555, 0.007, 0.3599], ["Ga", 0.0017, 0.7551, 0.3595], ["Ga", 0.254, 0.5041, 0.3572], ["Ga", 0.5001, 0.2507, 0.3618], ["Ga", 0.7564, 0.0057, 0.3578], ["Ga", 0.5055, 0.7563, 0.3588], ["Ga", 0.7512, 0.4994, 0.3602], ["As", 0.125, 0.125, 0.3137], ["As", 0.375, 0.375, 0.3137], ["As", 0.125, 0.625, 0.3137], ["As", 0.375, 0.875, 0.3137], ["As", 0.625, 0.125, 0.3137], ["As", 0.875, 0.375, 0.3137], ["As", 0.625, 0.625, 0.3137], ["As", 0.875, 0.875, 0.3137], ["Ga", 0.0, 0.0, 0.2689], ["Ga", 0.25, 0.25, 0.2689], ["Ga", 0.0, 0.5, 0.2689], ["Ga", 0.25, 0.75, 0.2689], ["Ga", 0.5, 0.0, 0.2689], ["Ga", 0.75, 0.25, 0.2689], ["Ga", 0.5, 0.5, 0.2689], ["Ga", 0.75, 0.75, 0.2689], ["As", 0.125, 0.375, 0.2241], ["As", 0.375, 0.125, 0.2241], ["As", 0.125, 0.875, 0.2241], ["As", 0.375, 0.625, 0.2241], ["As", 0.625, 0.375, 0.2241], ["As", 0.875, 0.125, 0.2241], ["As", 0.625, 0.875, 0.2241], ["As", 0.875, 0.625, 0.2241], ["Ga", 0.0, 0.25, 0.1793], ["Ga", 0.25, 0.0, 0.1793], ["Ga", 0.0, 0.75, 0.1793], ["Ga", 0.25, 0.5, 0.1793], ["Ga", 0.5, 0.25, 0.1793], ["Ga", 0.75, 0.0, 0.1793], ["Ga", 0.5, 0.75, 0.1793], ["Ga", 0.75, 0.5, 0.1793], ["As", 0.125, 0.125, 0.1345], ["As", 0.375, 0.375, 0.1345], ["As", 0.125, 0.625, 0.1345], ["As", 0.375, 0.875, 0.1345], ["As", 0.625, 0.125, 0.1345], ["As", 0.875, 0.375, 0.1345], ["As", 0.625, 0.625, 0.1345], ["As", 0.875, 0.875, 0.1345], ["Ga", 0.0018, 0.0051, 0.0896], ["Ga", 0.2504, 0.2455, 0.089], ["Ga", 0.0047, 0.4984, 0.0905], ["Ga", 0.2443, 0.7513, 0.089], ["Ga", 0.4967, 0.0037, 0.0894], ["Ga", 0.752, 0.2467, 0.0889], ["Ga", 0.4971, 0.5038, 0.0901], ["Ga", 0.7481, 0.7514, 0.0915], ["As", 0.1228, 0.3683, 0.0449], ["As", 0.373, 0.1244, 0.0409], ["As", 0.1177, 0.8767, 0.0438], ["As", 0.3643, 0.6212, 0.043], ["As", 0.6272, 0.3824, 0.0476], ["As", 0.8791, 0.1239, 0.0423], ["As", 0.6208, 0.8735, 0.0477], ["As", 0.8784, 0.6288, 0.0496], ["Ga", 0.9712, 0.28, 0.9979], ["Ga", 0.2633, 0.9735, 0.998], ["Ga", 0.9603, 0.772, 0.0015], ["Ga", 0.2583, 0.4732, 0.999], ["Ga", 0.4871, 0.2794, 0.0046], ["Ga", 0.7583, 0.9813, 0.0025], ["Ga", 0.4817, 0.762, 0.0044], ["Ga", 0.7618, 0.5024, 0.0055], ["Ti", 0.1282, 0.8202, 0.7686], ["O", 0.1408, 0.5293, 0.5569], ["O", 0.5688, 0.7545, 0.5737], ["Mg", 0.1265, 0.6804, 0.5243], ["O", 0.0192, 0.2743, 0.5632], ["O", 0.7251, 0.2457, 0.7104], ["O", 0.035, 0.9057, 0.6424], ["Mg", 0.8637, 0.855, 0.5294], ["Ti", 0.8578, 0.0811, 0.7107], ["O", 0.8532, 0.3412, 0.8929], ["O", 0.9903, 0.4396, 0.4933], ["Ti", 0.354, 0.9064, 0.5191], ["O", 0.2586, 0.6622, 0.8813], ["Ti", 0.095, 0.0546, 0.6495], ["O", 0.7436, 0.77, 0.8736], ["Mg", 0.785, 0.9429, 0.8794], ["O", 0.2688, 0.1999, 0.7754], ["Ti", 0.1146, 0.4762, 0.6898], ["Mg", 0.693, 0.4139, 0.6796], ["O", 0.3319, 0.0639, 0.5279], ["Ti", 0.0583, 0.9097, 0.9252], ["Mg", 0.4194, 0.6557, 0.9062], ["O", 0.4112, 0.4022, 0.6605], ["Mg", 0.9689, 0.7927, 0.6907], ["Mg", 0.2586, 0.5633, 0.6032], ["Ti", 0.7037, 0.7465, 0.6051], ["O", 0.936, 0.1774, 0.7524], ["Ti", 0.5696, 0.2394, 0.8177], ["O", 0.3804, 0.3824, 0.9778], ["O", 0.9737, 0.1514, 0.6646], ["O", 0.8215, 0.1885, 0.5893], ["O", 0.1662, 0.4887, 0.9494], ["O", 0.0253, 0.5602, 0.7284], ["Mg", 0.0874, 0.459, 0.7757], ["O", 0.9285, 0.4441, 0.7922], ["O", 0.9689, 0.68, 0.6432], ["Ti", 0.7538, 0.0325, 0.5948], ["O", 0.6822, 0.1017, 0.9747], ["Mg", 0.2602, 0.8328, 0.8585], ["O", 0.5915, 0.8134, 0.7651], ["O", 0.3863, 0.8789, 0.9784], ["Mg", 0.8326, 0.1112, 0.8025], ["Ti", 0.0419, 0.7776, 0.606], ["O", 0.2909, 0.2662, 0.9089], ["O", 0.8759, 0.4019, 0.9821], ["O", 0.1912, 0.7301, 0.6084], ["O", 0.8214, 0.7291, 0.7234], ["Mg", 0.3598, 0.0104, 0.7007], ["Ti", 0.4462, 0.3237, 0.6084], ["O", 0.5199, 0.5764, 0.4976], ["Ti", 0.4642, 0.796, 0.6201], ["Ti", 0.1486, 0.3453, 0.9192], ["Mg", 0.1698, 0.1407, 0.5381], ["O", 0.3794, 0.8716, 0.5733], ["Ti", 0.6141, 0.123, 0.9244], ["O", 0.6062, 0.0516, 0.5831], ["O", 0.4803, 0.6416, 0.8049], ["O", 0.5138, 0.0965, 0.8053], ["Mg", 0.9412, 0.4328, 0.8513], ["O", 0.2661, 0.7575, 0.7978], ["O", 0.9375, 0.9489, 0.7181], ["Mg", 0.6465, 0.7211, 0.7095], ["Ti", 0.4424, 0.3434, 0.9142], ["O", 0.9682, 0.1605, 0.8476], ["Ti", 0.9006, 0.1892, 0.8963], ["O", 0.4494, 0.4888, 0.8979], ["Mg", 0.5146, 0.1486, 0.5406], ["O", 0.7415, 0.5843, 0.9565], ["Ti", 0.6308, 0.1628, 0.6758], ["Mg", 0.1068, 0.6261, 0.9093], ["Mg", 0.7048, 0.3203, 0.5903], ["O", 0.8687, 0.9497, 0.824], ["O", 0.2027, 0.2903, 0.5069], ["O", 0.0486, 0.7604, 0.9519], ["O", 0.7236, 0.2513, 0.8039], ["O", 0.0828, 0.8531, 0.8735], ["O", 0.164, 0.0776, 0.5986], ["O", 0.759, 0.6065, 0.6032], ["O", 0.7388, 0.7568, 0.5034], ["O", 0.5556, 0.2689, 0.9514], ["O", 0.0296, 0.2427, 0.9423], ["Mg", 0.8463, 0.872, 0.7669], ["O", 0.1988, 0.0736, 0.693], ["Mg", 0.2577, 0.7511, 0.6699], ["O", 0.3979, 0.3864, 0.4733], ["O", 0.3659, 0.9025, 0.6518], ["O", 0.5949, 0.1281, 0.4819], ["O", 0.3965, 0.7172, 0.7158], ["O", 0.609, 0.7877, 0.6527], ["O", 0.8274, 0.8481, 0.9781], ["Mg", 0.4574, 0.4415, 0.5287], ["O", 0.0978, 0.3903, 0.872], ["O", 0.2517, 0.0099, 0.8529], ["O", 0.5332, 0.7328, 0.949], ["Mg", 0.527, 0.5088, 0.7649], ["O", 0.7785, 0.4772, 0.7304], ["O", 0.6406, 0.9365, 0.9207], ["O", 0.3888, 0.9377, 0.7581], ["O", 0.4901, 0.8866, 0.4899], ["O", 0.9926, 0.7526, 0.7895], ["O", 0.0029, 0.7714, 0.5508], ["O", 0.1892, 0.999, 0.9454], ["O", 0.2357, 0.5659, 0.6701], ["Ti", 0.4135, 0.5409, 0.6849], ["O", 0.7786, 0.6386, 0.8015], ["Mg", 0.0459, 0.9983, 0.836], ["O", 0.8021, 0.2571, 0.5032], ["O", 0.7473, 0.0566, 0.6588], ["Ti", 0.0931, 0.3934, 0.5313], ["Mg", 0.3299, 0.0218, 0.6015], ["Ti", 0.3097, 0.3552, 0.7685], ["Mg", 0.6383, 0.7241, 0.8218], ["Mg", 0.9408, 0.2837, 0.6247], ["O", 0.2384, 0.4517, 0.8059], ["O", 0.5331, 0.2538, 0.8752], ["Mg", 0.8266, 0.3252, 0.7586], ["O", 0.4784, 0.3525, 0.7897], ["O", 0.3948, 0.1794, 0.6027], ["O", 0.806, 0.8689, 0.5954], ["O", 0.4529, 0.0584, 0.9233], ["O", 0.2448, 0.8002, 0.4996], ["Ti", 0.8995, 0.1689, 0.5332], ["O", 0.1638, 0.3631, 0.7298], ["Mg", 0.2912, 0.0914, 0.9031], ["O", 0.1245, 0.6293, 0.4658], ["O", 0.0288, 0.096, 0.5015], ["O", 0.1221, 0.9784, 0.7798], ["Ti", 0.8643, 0.5891, 0.7552], ["Mg", 0.1187, 0.1398, 0.7453], ["O", 0.9086, 0.8796, 0.4694], ["O", 0.0362, 0.424, 0.6453], ["O", 0.9489, 0.5835, 0.8848], ["O", 0.4317, 0.823, 0.8795], ["Mg", 0.5757, 0.7319, 0.5114], ["O", 0.3635, 0.4398, 0.5799], ["O", 0.5749, 0.5534, 0.7038], ["Mg", 0.3339, 0.0565, 0.8015], ["O", 0.8293, 0.0246, 0.5397], ["Mg", 0.8922, 0.7115, 0.845], ["O", 0.5962, 0.29, 0.641], ["Mg", 0.7122, 0.744, 0.9355], ["Mg", 0.5731, 0.9977, 0.7569], ["Ti", 0.4224, 0.7776, 0.7654], ["O", 0.3709, 0.4862, 0.7375], ["Mg", 0.3128, 0.5978, 0.826], ["O", 0.4056, 0.6563, 0.6339], ["Mg", 0.8525, 0.4874, 0.9263], ["O", 0.5162, 0.0879, 0.7048], ["Ti", 0.4866, 0.8965, 0.925], ["O", 0.5543, 0.3182, 0.5587], ["O", 0.1386, 0.7923, 0.7135], ["Mg", 0.8982, 0.5328, 0.6269], ["O", 0.9361, 0.0077, 0.9162], ["O", 0.7467, 0.1217, 0.8883], ["O", 0.8059, 0.3926, 0.6329], ["O", 0.747, 0.0245, 0.7517]]}, "structure_after_r2scan": {"lattice_angstrom": [[11.336, 0.0, 0.0], [0.0, 11.336, 0.0], [0.0, 0.0, 31.616]], "sites_fractional": [["Ga", 0.9879, 0.9971, 0.4519], ["Ga", 0.2766, 0.2823, 0.4521], ["Ga", 0.0219, 0.5079, 0.4419], ["Ga", 0.2214, 0.7346, 0.4425], ["Ga", 0.5269, 0.9965, 0.4482], ["Ga", 0.7114, 0.2141, 0.4569], ["Ga", 0.485, 0.5001, 0.4459], ["Ga", 0.7875, 0.771, 0.4489], ["As", 0.1358, 0.3696, 0.401], ["As", 0.3752, 0.1195, 0.4097], ["As", 0.1222, 0.8874, 0.4033], ["As", 0.373, 0.6323, 0.4015], ["As", 0.6271, 0.373, 0.4087], ["As", 0.8656, 0.1275, 0.4073], ["As", 0.6408, 0.8719, 0.4023], ["As", 0.8759, 0.6211, 0.4034], ["Ga", 0.9972, 0.2477, 0.3603], ["Ga", 0.2537, 0.0042, 0.3595], ["Ga", 0.9998, 0.7517, 0.3595], ["Ga", 0.2521, 0.5015, 0.3572], ["Ga", 0.4995, 0.2483, 0.3621], ["Ga", 0.7549, 0.0037, 0.358], ["Ga", 0.5041, 0.754, 0.3586], ["Ga", 0.7487, 0.4959, 0.3601], ["As", 0.125, 0.125, 0.3137], ["As", 0.375, 0.375, 0.3137], ["As", 0.125, 0.625, 0.3137], ["As", 0.375, 0.875, 0.3137], ["As", 0.625, 0.125, 0.3137], ["As", 0.875, 0.375, 0.3137], ["As", 0.625, 0.625, 0.3137], ["As", 0.875, 0.875, 0.3137], ["Ga", 0.0, 0.0, 0.2689], ["Ga", 0.25, 0.25, 0.2689], ["Ga", 0.0, 0.5, 0.2689], ["Ga", 0.25, 0.75, 0.2689], ["Ga", 0.5, 0.0, 0.2689], ["Ga", 0.75, 0.25, 0.2689], ["Ga", 0.5, 0.5, 0.2689], ["Ga", 0.75, 0.75, 0.2689], ["As", 0.125, 0.375, 0.2241], ["As", 0.375, 0.125, 0.2241], ["As", 0.125, 0.875, 0.2241], ["As", 0.375, 0.625, 0.2241], ["As", 0.625, 0.375, 0.2241], ["As", 0.875, 0.125, 0.2241], ["As", 0.625, 0.875, 0.2241], ["As", 0.875, 0.625, 0.2241], ["Ga", 0.0, 0.25, 0.1793], ["Ga", 0.25, 0.0, 0.1793], ["Ga", 0.0, 0.75, 0.1793], ["Ga", 0.25, 0.5, 0.1793], ["Ga", 0.5, 0.25, 0.1793], ["Ga", 0.75, 0.0, 0.1793], ["Ga", 0.5, 0.75, 0.1793], ["Ga", 0.75, 0.5, 0.1793], ["As", 0.125, 0.125, 0.1345], ["As", 0.375, 0.375, 0.1345], ["As", 0.125, 0.625, 0.1345], ["As", 0.375, 0.875, 0.1345], ["As", 0.625, 0.125, 0.1345], ["As", 0.875, 0.375, 0.1345], ["As", 0.625, 0.625, 0.1345], ["As", 0.875, 0.875, 0.1345], ["Ga", 0.0018, 0.0036, 0.0891], ["Ga", 0.2497, 0.2453, 0.0883], ["Ga", 0.0047, 0.4975, 0.0899], ["Ga", 0.2452, 0.7487, 0.0882], ["Ga", 0.4973, 0.0028, 0.0885], ["Ga", 0.7514, 0.2467, 0.0884], ["Ga", 0.4965, 0.5027, 0.0893], ["Ga", 0.7465, 0.7532, 0.0907], ["As", 0.1191, 0.3643, 0.0428], ["As", 0.3693, 0.1209, 0.0396], ["As", 0.1153, 0.8716, 0.043], ["As", 0.3603, 0.615, 0.0405], ["As", 0.6247, 0.3797, 0.0457], ["As", 0.8771, 0.1209, 0.0414], ["As", 0.622, 0.876, 0.0444], ["As", 0.8749, 0.6256, 0.0489], ["Ga", 0.9694, 0.2721, 0.9949], ["Ga", 0.2598, 0.9665, 0.9965], ["Ga", 0.9584, 0.7652, 0.0005], ["Ga", 0.2523, 0.4631, 0.9945], ["Ga", 0.4829, 0.2756, 0.003], ["Ga", 0.7626, 0.9807, 0.9975], ["Ga", 0.4805, 0.7583, 0.0042], ["Ga", 0.7615, 0.4978, 0.0039], ["Ti", 0.1313, 0.7963, 0.7691], ["O", 0.1485, 0.5107, 0.5542], ["O", 0.5756, 0.7224, 0.5784], ["Mg", 0.1292, 0.6615, 0.5227], ["O", 0.0199, 0.26, 0.5627], ["O", 0.7149, 0.2517, 0.7073], ["O", 0.0411, 0.8849, 0.6393], ["Mg", 0.865, 0.832, 0.5298], ["Ti", 0.8641, 0.064, 0.7078], ["O", 0.8409, 0.325, 0.8915], ["O", 0.9897, 0.4266, 0.4912], ["Ti", 0.3557, 0.8915, 0.5186], ["O", 0.2548, 0.6491, 0.8835], ["Ti", 0.0959, 0.0362, 0.648], ["O", 0.7421, 0.7555, 0.8698], ["Mg", 0.7813, 0.9289, 0.8746], ["O", 0.2815, 0.1682, 0.7745], ["Ti", 0.1275, 0.4447, 0.6962], ["Mg", 0.6792, 0.4144, 0.6724], ["O", 0.3293, 0.0471, 0.5222], ["Ti", 0.05, 0.8975, 0.9247], ["Mg", 0.4148, 0.6419, 0.9096], ["O", 0.4732, 0.405, 0.6531], ["Mg", 0.9765, 0.7805, 0.6887], ["Mg", 0.2598, 0.5394, 0.6032], ["Ti", 0.6995, 0.7297, 0.6149], ["O", 0.9368, 0.1642, 0.7485], ["Ti", 0.581, 0.2164, 0.8181], ["O", 0.3787, 0.3775, 0.9733], ["O", 0.9739, 0.1331, 0.6607], ["O", 0.8268, 0.1662, 0.5891], ["O", 0.1588, 0.4707, 0.944], ["O", 0.0539, 0.54, 0.7345], ["Mg", 0.0949, 0.4237, 0.7839], ["O", 0.9271, 0.4247, 0.7894], ["O", 0.973, 0.6582, 0.6432], ["Ti", 0.7567, 0.011, 0.5944], ["O", 0.7118, 0.103, 0.9634], ["Mg", 0.2573, 0.8158, 0.8592], ["O", 0.5938, 0.7893, 0.763], ["O", 0.3834, 0.8723, 0.9766], ["Mg", 0.835, 0.0999, 0.7994], ["Ti", 0.0467, 0.7511, 0.6056], ["O", 0.2854, 0.2535, 0.9047], ["O", 0.8746, 0.3954, 0.9806], ["O", 0.1968, 0.7052, 0.6087], ["O", 0.8377, 0.7173, 0.7234], ["Mg", 0.3579, 0.9915, 0.7027], ["Ti", 0.4574, 0.3035, 0.6035], ["O", 0.515, 0.567, 0.4977], ["Ti", 0.4618, 0.7838, 0.6217], ["Ti", 0.1396, 0.3318, 0.9124], ["Mg", 0.1726, 0.1266, 0.5371], ["O", 0.3901, 0.8622, 0.5731], ["Ti", 0.6122, 0.112, 0.9192], ["O", 0.6134, 0.0265, 0.5776], ["O", 0.4802, 0.6199, 0.8049], ["O", 0.5269, 0.073, 0.8049], ["Mg", 0.9248, 0.4148, 0.849], ["O", 0.2686, 0.738, 0.7992], ["O", 0.9458, 0.935, 0.715], ["Mg", 0.667, 0.6918, 0.7064], ["Ti", 0.4355, 0.3305, 0.9119], ["O", 0.9649, 0.1499, 0.8455], ["Ti", 0.8896, 0.1718, 0.8933], ["O", 0.4369, 0.4756, 0.8919], ["Mg", 0.5127, 0.1279, 0.5394], ["O", 0.7409, 0.5769, 0.9541], ["Ti", 0.6326, 0.147, 0.6763], ["Mg", 0.0999, 0.6147, 0.9094], ["Mg", 0.7111, 0.2953, 0.5838], ["O", 0.8718, 0.9373, 0.8205], ["O", 0.2011, 0.2768, 0.5048], ["O", 0.0442, 0.7463, 0.9504], ["O", 0.7289, 0.2419, 0.7996], ["O", 0.0799, 0.8408, 0.8737], ["O", 0.1667, 0.0612, 0.5974], ["O", 0.731, 0.6017, 0.6447], ["O", 0.7389, 0.7392, 0.5023], ["O", 0.5458, 0.2509, 0.9498], ["O", 0.0244, 0.2332, 0.9383], ["Mg", 0.8561, 0.8594, 0.7647], ["O", 0.2004, 0.0595, 0.691], ["Mg", 0.2589, 0.722, 0.671], ["O", 0.3943, 0.3797, 0.4701], ["O", 0.3598, 0.8847, 0.6527], ["O", 0.5924, 0.1169, 0.4801], ["O", 0.385, 0.685, 0.7183], ["O", 0.6009, 0.7961, 0.6555], ["O", 0.8319, 0.8449, 0.9744], ["Mg", 0.4518, 0.4276, 0.5264], ["O", 0.0896, 0.3728, 0.8634], ["O", 0.25, 0.9931, 0.8517], ["O", 0.5319, 0.7227, 0.9488], ["Mg", 0.521, 0.4843, 0.7674], ["O", 0.8192, 0.4743, 0.7159], ["O", 0.6396, 0.9249, 0.9185], ["O", 0.3932, 0.9142, 0.7581], ["O", 0.4911, 0.8731, 0.4888], ["O", 0.9927, 0.7287, 0.7893], ["O", 0.0048, 0.7482, 0.5504], ["O", 0.182, 0.9868, 0.9437], ["O", 0.2463, 0.5251, 0.6682], ["Ti", 0.4252, 0.5231, 0.6852], ["O", 0.7806, 0.6108, 0.7983], ["Mg", 0.0476, 0.9842, 0.8349], ["O", 0.7977, 0.2385, 0.506], ["O", 0.7497, 0.0422, 0.6585], ["Ti", 0.0907, 0.3778, 0.5297], ["Mg", 0.3305, 0.0055, 0.604], ["Ti", 0.3205, 0.3238, 0.7701], ["Mg", 0.6423, 0.7008, 0.8184], ["Mg", 0.9381, 0.2734, 0.6237], ["O", 0.2564, 0.4303, 0.806], ["O", 0.5335, 0.2395, 0.8747], ["Mg", 0.829, 0.3158, 0.7516], ["O", 0.4851, 0.3259, 0.7911], ["O", 0.3975, 0.1606, 0.5956], ["O", 0.8039, 0.8434, 0.5974], ["O", 0.4507, 0.0454, 0.9199], ["O", 0.2466, 0.7842, 0.4993], ["Ti", 0.9021, 0.1496, 0.5339], ["O", 0.1614, 0.324, 0.7357], ["Mg", 0.2862, 0.0769, 0.902], ["O", 0.1219, 0.6204, 0.4631], ["O", 0.0302, 0.0834, 0.5008], ["O", 0.1193, 0.9534, 0.7784], ["Ti", 0.8842, 0.575, 0.7544], ["Mg", 0.1252, 0.1301, 0.7437], ["O", 0.9075, 0.867, 0.4687], ["O", 0.0275, 0.3984, 0.6571], ["O", 0.9447, 0.5649, 0.8827], ["O", 0.4283, 0.8083, 0.8793], ["Mg", 0.5777, 0.7179, 0.5148], ["O", 0.3648, 0.4183, 0.5793], ["O", 0.5783, 0.5393, 0.7117], ["Mg", 0.3469, 0.0315, 0.803], ["O", 0.8386, 0.001, 0.5409], ["Mg", 0.8893, 0.6906, 0.8433], ["O", 0.6032, 0.243, 0.6319], ["Mg", 0.7112, 0.7366, 0.9336], ["Mg", 0.5774, 0.9737, 0.7544], ["Ti", 0.4241, 0.7529, 0.766], ["O", 0.3775, 0.4344, 0.7314], ["Mg", 0.3218, 0.5724, 0.8322], ["O", 0.4082, 0.643, 0.6368], ["Mg", 0.8479, 0.4727, 0.9251], ["O", 0.5144, 0.0692, 0.7034], ["Ti", 0.4845, 0.8845, 0.9238], ["O", 0.5552, 0.3027, 0.5539], ["O", 0.1407, 0.7716, 0.7135], ["Mg", 0.8862, 0.5134, 0.6521], ["O", 0.9298, 0.9972, 0.9116], ["O", 0.7361, 0.1061, 0.8776], ["O", 0.8011, 0.3844, 0.6249], ["O", 0.7496, 0.0109, 0.7477]]}, "definitions": "The barrier for holes is the channel's valence edge less the insulator's, and that for electrons is the insulator's conduction edge less the channel's. By our own rule, the glass's valence edge passes over one filled level for every 20 anions, which in oxides usually puts it 0.2 to 0.7 eV under the highest, and with nitrogen can put it further. Its conduction edge passes over up to as many empty levels that are spread over fewer than ten atoms.", "run_times": ["r²SCAN and HSE06 on the channel's crystal in our DFT code (8 atoms): 46 s on 16 vCPUs (Intel Xeon).", "melt, quench and vibrations of the glass with PET-MAD, 6 runs (120 atoms): 4,976 to 8,808 s each on 4 vCPUs (AMD EPYC).", "r²SCAN relaxation of the glass in our DFT code, 6 runs (120 atoms): 245 to 860 s each on 16 vCPUs (AMD EPYC, Intel Xeon).", "levels of the glass in our DFT code, once with HSE06 and twice with dielectric-dependent PBE0, 6 runs (120 atoms): 356 to 1,437 s each on 16 vCPUs (AMD EPYC, Intel Xeon).", "melt and quench of the insulator on the channel with PET-MAD, 10 runs (244 atoms): 561 to 2,334 s each on 16 vCPUs (AMD EPYC, Intel Xeon).", "r²SCAN relaxation of the stack in our DFT code, 10 runs (244 atoms): 209 to 630 s each on 16 vCPUs (AMD EPYC, Intel Xeon)."]}